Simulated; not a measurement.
{"formula": "Cu7Ag2", "space_group": "I4/mmm", "property": "relaxed structure and formation energy", "method": {"name": "r²SCAN", "program": "dft", "known_error": "On alloys and other crystals with few anions or none in our tests, it missed measured formation enthalpies by 0.05 eV per atom and volumes by 1.5% on average. Its competing phases and elements may have used any of our builds. Put on one zero, their energies agreed within 0.13 meV per atom in nine of ten, but about one magnetic run in fifty ended in another state."}, "notes": ["A learned potential took the relaxation's first steps, and DFT finished it. No distortion of lower symmetry was looked for, except any that an order of spins or orbitals brings, so the crystal may be unstable against one.", "The hull is built from a list of measured and predicted phases of these elements, in the same method. Most of those were relaxed by a learned potential and then loosely by DFT, which in a few left the potential's cell as it was.", "In our tests the cohesive energies of 22 transition metals missed by 0.4 eV per atom on average, and a compound carries its elements' errors in proportion.", "The states at the Fermi level are averaged over about 0.1 eV.", "A label such as Cu1 counts that element's sites, in the structure's order.", "The formation energy is relative to fcc Cu and fcc Ag.", "Our list of phases has no other structure of this formula, so none was compared."], "values": {"formation_energy_eV_per_atom": 0.055, "energy_above_hull_meV_per_atom": 55, "cohesive_energy_eV_per_atom": 3.61, "band_gap_eV": 0.0, "states_at_fermi_level_per_eV_per_atom": 0.28, "unenhanced_sommerfeld_coefficient_mJ_per_K2_per_mol_of_atoms": 0.67, "density_g_per_cm3": 9.54, "volume_Å3_per_atom": 12.78, "magnetic_order": "none", "dimensions_of_bonding": 3, "is_polar": false, "nearest_neighbours_Å": {"Cu–Cu": 2.47, "Cu–Ag": 2.71}, "neighbours": {"Cu1": "12 Cu (8 at 2.47 and 4 at 2.77 Å)", "Cu2": "12 Cu (4 at 2.47, 4 at 2.48 and 4 at 2.77 Å)", "Cu3": "8 Cu (4 at 2.48 and 4 at 2.77 Å) and 4 Ag at 2.71 Å", "Cu4": "12 Cu (8 at 2.47 and 4 at 2.77 Å)", "Ag": "4 Cu at 2.71 Å and 8 Ag (4 at 2.77 and 4 at 2.94 Å) [cuboctahedron]"}, "lowest_mixture_of_other_formulas": [{"formula": "Cu", "share_of_atoms": 0.778}, {"formula": "Ag", "share_of_atoms": 0.222}], "energy_above_that_mixture_meV_per_atom": 55}, "structure": {"cell": {"a": 2.766, "c": 30.073}, "sites": [["Cu", "2a", 0, 0, 0], ["Cu", "4e", 0, 0, 0.1005], ["Cu", "4e", 0, 0, 0.3491], ["Cu", "4e", 0, 0, 0.4497], ["Ag", "4e", 0, 0, 0.2134]], "relaxed_in": "r²SCAN", "before_relaxation": {"source": "a calculated one from the Open Quantum Materials Database", "space_group": "I4/mmm", "cell": {"a": 2.712, "c": 32.275}, "sites": [["Cu", "2a", 0, 0, 0], ["Cu", "4e", 0, 0, 0.1026], ["Cu", "4e", 0, 0, 0.3465], ["Cu", "4e", 0, 0, 0.4485], ["Ag", "4e", 0, 0, 0.2148]]}}, "notes_on_the_results": {"notes": ["No lower state came from starting with parallel spins."]}, "run_times": {"relaxation_and_ground_state": ["The learned potential PET-MAD, first guess at the structure, which DFT may not use (9 atoms): 13 s on 4 vCPUs (Intel Xeon).", "r²SCAN single point, 5 runs (9 atoms): from 9 s (324 k-points, light settings) to 24 s (81 k-points, spin-polarised) on 4 vCPUs, summing to 71 s.", "r²SCAN relaxation (9 atoms, 400 k-points, 9 steps): 36 s on 4 vCPUs (Intel Xeon Platinum 8375C).", "r²SCAN single point with band energies (9 atoms, 400 k-points, bands at 229 k-points): 27 s on 4 vCPUs (Intel Xeon 6975P-C).", "Together these used 9.8 vCPU-minutes."]}}